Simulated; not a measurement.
{"formula": "YCuSe2", "space_group": "P2/m", "property": "point defect", "of": {"defect": "Cu on Y's site", "site": ["Y", "1a", 0, 0, 0]}, "method": {"name": "HSE06 supercell at one k-point, with the atoms held where r²SCAN left them after a search in PBEsol, and corrected for its size", "program": "VASP 6.6.1, with our DFT code for the band gap and the permittivities, and pydefect 0.10.1 for the correction"}, "notes": ["Each charge's spin was chosen at a k-point that splits degenerate levels, and in PBEsol unless another came close there, so a higher one may be the true one. Only the nearest neighbours are listed, so longer bonds may be left out.", "The remaining notes are on the crystal's structure and ground state.", "r²SCAN puts Cu's and Ag's filled d levels too high, so such a compound's gap is typically 0.6 to 1.1 eV too narrow, and can close."], "caution": "Some of these results are doubtful; see the notes after them.", "structure": {"cell": {"a": 6.448, "b": 4.07, "c": 7.048, "beta": 91.22}, "sites": [["Y", "1a", 0, 0, 0], ["Y", "1f", 0, 0.5, 0.5], ["Cu", "2m", 0.3663, 0, 0.3397], ["Se", "2m", 0.2532, 0, 0.6718], ["Se", "2n", 0.2557, 0.5, 0.1711]], "relaxed_in": "r²SCAN", "starting_structure": "a calculated one from the Alexandria database"}, "values": {"host_band_gap_eV": 1.61, "stable_charges": [0, -1, -2], "further_charges_may_be_stable": true, "transition_levels": [{"charges": "0/-1", "above_valence_band_eV": null, "below_conduction_band_eV": null}, {"charges": "-1/-2", "above_valence_band_eV": null, "below_conduction_band_eV": null}]}, "ground_state": {"method": "r²SCAN", "program": "our DFT code", "energy_above_hull_meV_per_atom": 7, "magnetic_order": "none"}, "notes_on_the_results": {"notes": ["Charges from 0 to −4 were calculated, in a supercell of 48 atoms whose images lie 9.5 Å apart. There, at one mean-value k-point, away from Γ, VASP relaxed 17 defect structures with PBEsol, and then, with r²SCAN, the best at each charge that the defect held. A relaxation stops, often at its first step in the second functional, once it is predicted to gain under 4 meV more in the first or 8 meV in the second, and that gain is counted. One that runs out of steps may have up to 50 meV left. The size correction (after Kumagai and Oba) uses a static permittivity of 11.6 to 17.1 by axis. Of two sites it is on the one that is lowest at a charge of −2, by 0.64 eV in PBEsol. Its other charges were started only there, and on another site its levels may differ.", "VASP then ran HSE06 on three of the defect's structures and on the perfect cell, with the atoms held. Those are the states that were stable in r²SCAN or might become so, with any other spin that lay lowest in PBEsol but that neither of the two could hold, and the hybrid hasn't tested any other charge. The valence-band top is the perfect cell's highest level, moved by r²SCAN's step from its k-point to the true top, and the gap of 1.6 eV is HSE06's by our DFT code.", "A carrier is widely spread in the hybrid. In so small a cell its exchange with itself and the size correction then make its level too deep, so that isn't settled. In our tests such acceptors came out 0.15 to 0.35 eV deeper than measured.", "As the Fermi level rises through the gap, the defect's charge goes from 0 to −1, then −2. (0/−1) isn't settled, and came out 0.24 eV above the valence-band top and 1.37 eV below the conduction-band bottom. (−1/−2) isn't settled, and came out 0.38 eV above the valence-band top and 1.22 eV below the conduction-band bottom. No positive state was found to be stable in the gap.", "Counting from the valence-band top, the study from r²SCAN's energies, in the same gap, has (0/−1) at 0.10 eV; (−1/−2) at 0.29 eV.", "At a charge of −2, it has 3 Se at 2.36 to 2.40 Å, where Y had 6 Se at 2.87 Å and 2 Cu at 3.33 Å (of which 2 Cu are now 3.63 to 3.78 Å away and 3 Se are now 3.96 to 4.03 Å away), and lies 1.6 Å off the site. At a charge of −1, with one unpaired electron, it has 3 Se at 2.34 to 2.41 Å, where Y had 6 Se at 2.87 Å and 2 Cu at 3.33 Å (of which 2 Cu are now 3.69 to 3.78 Å away and 3 Se are now 3.98 to 4.09 Å away), and lies 1.6 Å off the site. At a charge of 0, it has 3 Se at 2.32 to 2.43 Å, where Y had 6 Se at 2.87 Å and 2 Cu at 3.33 Å (of which 2 Cu are now 3.71 Å away and 3 Se are now 3.92 to 4.07 Å away), and lies 1.6 Å off the site.", "At a charge of 0 and −1 a carrier has a wide orbital, which in so small a cell gains up to 0.12 eV too much by exchange with itself, so it may be bound that much less.", "Where Cu has a partly filled d or f shell, its levels are less sure, since its structures and spins come from semilocal functionals, and a hybrid too can misplace such a shell. No run was made at a positive charge, since the search stops where PBEsol shows no level of the defect's own for more holes, so such a state isn't ruled out.", "Another form of this crystal is 4 meV per atom lower, so this one may be unstable to a distortion that this supercell can't hold."], "on_the_method": {"known_error": "This sort of defect wasn't checked systematically, but donors' levels deeper than 0.1 eV were 0.3 eV from measured ones on average, and anion vacancies' 0.5 eV."}}, "run_times": {"this_property": ["Our DFT code, r²SCAN single point (8 atoms, 48 k-points): 9 s on 4 vCPUs (Intel Xeon).", "Our DFT code, HSE06 single point with band energies (8 atoms, 105 k-points, bands at 3 k-points): 3.4 min on 16 vCPUs (Intel Xeon).", "Our DFT code, r²SCAN single point with band energies (8 atoms, 96 k-points, bands at 4 k-points): 24 s on 4 vCPUs (Intel Xeon).", "Our DFT code, r²SCAN DFPT Γ-point phonons, permittivity and Born charges with their ground state (8 atoms, 128 k-points, 432-point k-mesh for the density and further k-points of its own for the field's response): 4.1 min on 16 vCPUs (Intel Xeon).", "pydefect, finite-size charge corrections, 17 runs: 2 to 3 s each on 4 vCPUs (AMD EPYC), summing to 42 s.", "Its runs, timed or not, include those on the perfect crystal, and the semilocal search for the defect's structures."]}}